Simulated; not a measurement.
{"material": "amorphous SiO₂/largely crystalline HfO₂ with an oxide layer of 50% Al and 50% Tm", "family": "dipole layers between amorphous silica and largely crystalline hafnia", "design": {"dopant": "Tm", "codopant": "Al", "share": 50}, "added_cations_1e14_per_cm2": {"Al": 3.63, "Tm": 3.63}, "method": "Learned potentials made this structure. NEP89 quenched the two films, and PET-MAD relaxed them, and then, with every mass set to 25 u, melted the middle of the stack at 5000 K, held it at 3200 K for 4.5 ps, cooled it to 1400 K in 9 ps and then to 100 K, and relaxed it. r²SCAN in our DFT code at 500 eV (PAW, Γ point, dipole correction) then relaxed it for up to 12 steps, towards 0.12 eV/Å. Atoms tagged 0 stayed where the potentials put them, and those tagged 2 moved as one body. The undoped stacks' and crystalline oxides' values were calculated beforehand in our DFT code, with the same PAW files. A threshold shift is the vacuum step of a blank, which is the same stack with a layer of HfO₂, less this stack's. The learned potential is poor for open 4f shells, so it melted Lu in place of Tm, and only the DFT relaxation tells the two apart. There Tm is trivalent, with its 4f electrons held in the core, so their levels are left out of the gap.", "check_against_measurements": "This method missed its check: for six elements, differences between mean shifts were 0.32 V off, where 0.25 was allowed and predicting no change gives 0.44. That supports a large change's direction, and not its size. The other quantities are unchecked. Measured with Al alone, in other stacks: +40 mV for each 10¹⁴/cm² (Suarez-Segovia et al., IEEE Electron Device Letters), and +0.12 V for 0.56 nm of its oxide (Zheng et al., IEEE Transactions on Electron Devices, 2022). No measured shift was compared for Tm.", "limits": "There is no silicon channel, gate metal or fixed charge, and the layer was put at the interface by hand. The potentials have no explicit long-range electrostatics. PET-MAD's energies favour large dipoles more than r²SCAN's do, so it probably exaggerates differences between layers. The slab's free faces can set its gap. The melt's height is fixed by an assumed volume for each oxide, which the added thickness mostly repeats.", "note": "This is one small glass. Its step scatters from glass to glass by 0.6 to 1.2 V, depending on the layer, so only the mean of many is a prediction. A state's shares are as our DFT code divides it among the atoms, and another division would give other shares.", "caution": "Some of these results are doubtful; see the notes after them.", "zero_of_the_shifts": "The blank only adds HfO₂ to HfO₂, which should shift nothing, yet its vacuum step lies 0.26 ± 0.05 V from that of the stack with no layer, for an unknown cause. So the zero of these shifts is unsure by about that much, and those from the blank were mostly more negative than the measured ones. This layer's mean shift is negative from the blank and positive from the stack with no layer, so the calculation doesn't show which way it moves a threshold.", "threshold_shift_of_all_cells_V": {"mean": -0.088, "standard_error": 0.086, "cells": 127, "mean_from_the_stack_with_no_layer": 0.173}, "r2SCAN": {"vacuum_step_hafnia_less_silica_eV": -1.072, "slab_gap_eV": 4.512, "highest_filled_state_shares": {"O": 0.95, "Si": 0.0, "Hf": 0.04, "Tm": 0.0, "Al": 0.0}, "lowest_empty_state_shares": {"O": 0.43, "Si": 0.0, "Hf": 0.56, "Tm": 0.01, "Al": 0.0}, "threshold_shift_V": -0.477, "largest_force_left_eV_per_angstrom": 0.049, "dopants": {"Al": {"effective_coordination_number": 4.18, "oxygen_bond_angstrom": 1.792, "share_of_its_oxygens_on_Si": 0.44, "share_of_its_oxygens_on_Hf": 0.44}, "Tm": {"effective_coordination_number": 4.89, "oxygen_bond_angstrom": 2.198, "share_of_its_oxygens_on_Si": 0.57, "share_of_its_oxygens_on_Hf": 0.67}}, "Si_O_Si_bridges": 38, "oxygens_on_one_Si": 20, "O_O_bonds": 0}, "structure_from_the_learned_potentials": {"cell_angstrom": [10.5, 10.5, 29.0], "elements": "O O Si O O O O O O O Si O O O Si Si O O Si Si O O Si Si O O Si O Si Si O Si Si Si Si Si O Si Si O Si O Si O O O O O Si O O O O O O Si O O O O O O O Si O O Si O O O O O Hf O O Hf O O O O O Hf Hf Hf O Hf O O O O Hf O O O Hf O O Hf Hf O O O O O O O Hf O O O Hf Hf Hf O O O O O O O O Hf O O O Hf Hf Hf O Hf O Hf O O Hf O O O O Hf Hf Hf O O O O O O Tm Al O O O Tm O O Tm Al O O Al Tm O Al", "tags": "01011101001011010000100101111100011100000000010100001111011111011111100021121221221111222221221111221121121221112112212122112112122221121122122111111111111111111111", "positions_angstrom": [[8.918, 8.432, 8.616], [2.908, 0.724, 12.431], [9.775, 1.052, 7.382], [7.448, 9.756, 10.291], [9.583, 8.581, 11.352], [5.292, 0.447, 11.382], [4.837, 8.443, 8.214], [0.104, 6.98, 13.246], [6.283, 1.078, 8.83], [0.777, 1.049, 6.795], [5.572, 8.78, 13.584], [5.702, 6.305, 5.785], [0.568, 0.318, 11.186], [5.103, 6.71, 10.256], [7.134, 6.383, 6.658], [7.369, 3.473, 15.191], [3.78, 4.45, 5.53], [2.109, 9.531, 5.67], [1.842, 8.138, 6.511], [5.511, 2.351, 8.184], [4.107, 9.19, 12.938], [2.535, 3.349, 7.484], [4.111, 5.93, 6.181], [9.48, 4.15, 10.562], [6.579, 3.515, 7.961], [8.459, 8.357, 13.777], [0.456, 1.465, 10.13], [6.192, 5.672, 12.44], [9.85, 8.371, 12.958], [8.464, 8.471, 10.184], [4.159, 5.885, 7.805], [8.142, 3.76, 7.683], [2.794, 3.078, 9.053], [1.559, 5.178, 11.032], [5.297, 4.824, 13.527], [1.2, 4.886, 16.657], [8.94, 2.442, 7.082], [2.239, 0.499, 6.368], [9.228, 8.556, 7.025], [8.087, 7.658, 6.256], [5.133, 6.892, 8.648], [8.111, 5.044, 6.658], [3.501, 2.99, 6.219], [4.367, 2.756, 9.253], [4.866, 2.257, 6.71], [10.367, 2.811, 10.811], [2.849, 6.98, 5.862], [8.588, 4.142, 11.949], [3.508, 9.333, 8.543], [3.264, 0.193, 7.649], [6.653, 6.576, 8.2], [2.259, 8.384, 8.08], [7.693, 7.062, 10.56], [0.032, 5.382, 10.464], [6.111, 4.519, 14.92], [3.859, 10.171, 11.623], [0.204, 7.961, 6.568], [2.424, 4.368, 9.944], [7.348, 1.861, 11.097], [3.93, 5.545, 14.015], [1.044, 4.778, 15.031], [0.445, 1.622, 13.842], [8.663, 4.085, 9.194], [6.63, 0.634, 10.372], [3.438, 9.612, 10.162], [0.27, 9.612, 13.6], [6.303, 6.875, 11.358], [1.909, 1.826, 9.521], [2.297, 6.498, 11.586], [9.102, 10.183, 6.773], [2.8, 1.732, 5.437], [9.939, 0.973, 9.002], [10.488, 8.097, 23.136], [5.29, 0.091, 19.837], [8.588, 0.099, 19.895], [6.987, 2.849, 23.139], [8.859, 5.28, 19.926], [1.74, 4.142, 23.51], [3.488, 1.374, 21.749], [5.288, 8.114, 19.239], [10.486, 9.348, 21.553], [3.488, 2.848, 23.137], [8.717, 1.389, 17.56], [0.056, 4.098, 19.465], [10.362, 2.052, 16.414], [1.293, 8.296, 16.556], [8.738, 1.703, 23.563], [3.488, 6.625, 21.751], [6.989, 6.624, 21.75], [8.736, 9.392, 23.511], [8.738, 5.512, 22.038], [8.626, 8.07, 19.557], [10.488, 6.626, 21.747], [1.736, 1.701, 23.561], [1.496, 1.493, 17.646], [5.422, 3.08, 18.723], [1.348, 4.412, 12.486], [10.309, 9.392, 19.538], [3.488, 8.098, 23.138], [5.237, 1.702, 23.562], [1.685, 5.196, 19.886], [8.656, 2.873, 18.936], [10.487, 1.375, 21.75], [8.83, 0.093, 15.746], [4.425, 5.779, 17.66], [5.238, 6.952, 23.563], [7.834, 8.884, 15.549], [6.987, 9.347, 21.554], [10.487, 4.099, 21.556], [7.281, 2.405, 13.893], [6.978, 9.359, 19.314], [8.96, 6.877, 17.966], [6.989, 8.097, 23.138], [7.298, 8.157, 17.416], [2.319, 7.702, 14.862], [5.233, 4.143, 23.511], [8.734, 4.144, 23.513], [10.31, 5.06, 17.583], [6.988, 1.375, 21.751], [1.061, 2.404, 19.32], [8.74, 6.951, 23.563], [5.238, 0.262, 22.038], [0.376, 7.869, 18.393], [4.665, 1.773, 15.673], [3.487, 4.098, 21.553], [5.322, 1.542, 17.478], [7.117, 4.123, 19.424], [1.736, 0.262, 22.035], [5.372, 5.367, 19.971], [5.237, 5.512, 22.038], [5.237, 9.392, 23.511], [8.736, 0.263, 22.038], [6.987, 4.097, 21.555], [5.679, 7.834, 14.902], [3.61, 9.552, 19.244], [1.736, 9.392, 23.509], [3.461, 0.841, 18.048], [9.575, 7.844, 16.239], [3.488, 9.346, 21.554], [10.488, 2.848, 23.139], [1.887, 6.208, 13.544], [1.737, 5.512, 22.038], [1.736, 6.952, 23.563], [6.92, 0.282, 17.74], [6.209, 8.21, 12.228], [10.342, 0.294, 18.136], [8.755, 4.213, 15.056], [7.202, 2.599, 16.565], [3.523, 4.394, 19.091], [1.164, 0.426, 12.763], [2.088, 3.632, 17.29], [1.308, 10.318, 16.111], [5.34, 3.393, 12.678], [10.254, 3.63, 13.735], [3.097, 8.592, 17.518], [1.761, 10.126, 19.854], [4.016, 6.882, 15.953], [10.47, 0.576, 15.209], [7.176, 5.677, 18.117], [1.98, 6.269, 16.864], [5.66, 6.512, 18.625], [5.209, 1.399, 13.77], [6.317, 10.103, 14.185], [7.157, 3.121, 12.242]]}, "structure_after_r2SCAN": {"cell_angstrom": [10.5, 10.5, 29.0], "elements": "O O Si O O O O O O O Si O O O Si Si O O Si Si O O Si Si O O Si O Si Si O Si Si Si Si Si O Si Si O Si O Si O O O O O Si O O O O O O Si O O O O O O O Si O O Si O O O O O Hf O O Hf O O O O O Hf Hf Hf O Hf O O O O Hf O O O Hf O O Hf Hf O O O O O O O Hf O O O Hf Hf Hf O O O O O O O O Hf O O O Hf Hf Hf O Hf O Hf O O Hf O O O O Hf Hf Hf O O O O O O Tm Al O O O Tm O O Tm Al O O Al Tm O Al", "tags": "01011101001011010000100101111100011100000000010100001111011111011111100021121221221111222221221111221121121221112112212122112112122221121122122111111111111111111111", "positions_angstrom": [[8.918, 8.432, 8.616], [2.973, 0.795, 12.35], [9.775, 1.052, 7.382], [7.537, 9.822, 10.292], [9.652, 8.607, 11.316], [5.347, 0.501, 11.32], [4.837, 8.443, 8.214], [0.158, 7.034, 13.215], [6.283, 1.078, 8.83], [0.777, 1.049, 6.795], [5.733, 8.931, 13.475], [5.702, 6.305, 5.785], [0.611, 0.307, 11.135], [5.139, 6.702, 10.256], [7.134, 6.383, 6.658], [7.479, 3.563, 15.158], [3.78, 4.45, 5.53], [2.109, 9.531, 5.67], [1.842, 8.138, 6.511], [5.511, 2.351, 8.184], [4.222, 9.311, 12.927], [2.535, 3.349, 7.484], [4.111, 5.93, 6.181], [9.532, 4.191, 10.519], [6.579, 3.515, 7.961], [8.503, 8.44, 13.725], [0.463, 1.478, 10.114], [6.335, 5.766, 12.443], [9.906, 8.423, 12.923], [8.511, 8.511, 10.18], [4.159, 5.885, 7.805], [8.142, 3.76, 7.683], [2.794, 3.078, 9.053], [1.59, 5.256, 10.93], [5.404, 4.914, 13.486], [1.442, 4.976, 16.447], [8.94, 2.442, 7.082], [2.239, 0.499, 6.368], [9.228, 8.556, 7.025], [8.087, 7.658, 6.256], [5.133, 6.892, 8.648], [8.111, 5.044, 6.658], [3.501, 2.99, 6.219], [4.367, 2.756, 9.253], [4.866, 2.257, 6.71], [10.393, 2.837, 10.783], [2.849, 6.98, 5.862], [8.658, 4.224, 11.91], [3.508, 9.333, 8.543], [3.264, 0.193, 7.649], [6.653, 6.576, 8.2], [2.259, 8.384, 8.08], [7.751, 7.095, 10.522], [0.068, 5.423, 10.344], [6.193, 4.581, 14.881], [3.926, 10.229, 11.579], [0.204, 7.961, 6.568], [2.458, 4.41, 9.879], [7.395, 1.928, 11.07], [4.04, 5.676, 13.903], [1.196, 4.83, 14.85], [0.542, 1.702, 13.688], [8.663, 4.085, 9.194], [6.698, 0.683, 10.358], [3.463, 9.618, 10.156], [0.332, 9.668, 13.541], [6.367, 6.923, 11.317], [1.915, 1.831, 9.508], [2.317, 6.593, 11.457], [9.102, 10.183, 6.773], [2.8, 1.732, 5.437], [9.939, 0.973, 9.002], [10.768, 8.212, 22.827], [5.559, 0.229, 19.502], [8.834, 0.208, 19.501], [7.268, 2.964, 22.829], [9.137, 5.397, 19.62], [2.021, 4.257, 23.201], [3.768, 1.489, 21.44], [5.472, 8.202, 19.036], [10.767, 9.463, 21.243], [3.768, 2.962, 22.827], [8.973, 1.364, 17.47], [0.329, 4.133, 19.191], [10.531, 2.131, 16.252], [1.439, 8.458, 16.317], [9.018, 1.818, 23.254], [3.768, 6.74, 21.442], [7.269, 6.739, 21.441], [9.017, 9.507, 23.201], [9.019, 5.626, 21.729], [8.859, 8.148, 19.277], [10.769, 6.741, 21.438], [2.017, 1.816, 23.252], [1.768, 1.59, 17.356], [5.614, 3.138, 18.576], [1.395, 4.495, 12.369], [10.576, 9.406, 19.246], [3.768, 8.213, 22.829], [5.518, 1.816, 23.253], [1.954, 5.256, 19.598], [8.939, 2.931, 18.758], [10.768, 1.49, 21.441], [8.992, 0.18, 15.598], [4.747, 5.949, 17.373], [5.519, 7.066, 23.253], [7.916, 8.995, 15.494], [7.267, 9.462, 21.245], [10.767, 4.214, 21.247], [7.386, 2.506, 13.855], [7.178, 9.387, 19.068], [9.208, 6.839, 17.78], [7.27, 8.212, 22.828], [7.288, 7.992, 17.297], [2.413, 7.852, 14.649], [5.514, 4.257, 23.202], [9.015, 4.259, 23.203], [10.555, 5.131, 17.351], [7.268, 1.49, 21.442], [1.256, 2.402, 19.045], [9.021, 7.066, 23.254], [5.518, 0.376, 21.728], [0.652, 7.859, 18.173], [4.837, 1.861, 15.611], [3.768, 4.213, 21.244], [5.575, 1.559, 17.378], [7.361, 4.168, 19.115], [2.017, 0.377, 21.726], [5.733, 5.543, 19.638], [5.518, 5.627, 21.729], [5.518, 9.507, 23.202], [9.017, 0.378, 21.728], [7.268, 4.212, 21.246], [5.877, 8.008, 14.799], [3.84, 9.617, 18.976], [2.016, 9.507, 23.2], [3.68, 0.884, 17.834], [9.681, 8.019, 16.149], [3.768, 9.461, 21.244], [10.768, 2.963, 22.829], [1.976, 6.288, 13.427], [2.017, 5.627, 21.729], [2.017, 7.066, 23.254], [7.146, 0.177, 17.402], [6.261, 8.303, 12.108], [10.666, 0.246, 17.817], [8.842, 4.344, 15.0], [7.378, 2.666, 16.534], [3.86, 4.597, 18.803], [1.25, 0.459, 12.684], [2.329, 3.722, 17.065], [1.565, 10.468, 15.81], [5.429, 3.495, 12.62], [10.309, 3.699, 13.65], [3.276, 8.696, 17.241], [2.008, 10.161, 19.593], [4.152, 7.097, 15.78], [10.599, 0.664, 15.053], [7.492, 5.596, 17.741], [2.206, 6.364, 16.612], [6.08, 6.695, 18.214], [5.253, 1.495, 13.679], [6.463, 10.267, 14.035], [7.241, 3.197, 12.209]]}, "notes_on_the_results": {"known_limit": "Where our DFT code holds a lanthanide's 4f shell in the core, it uses pslibrary's PAW files with an added f projector. That projector was set by agreement with VASP, so a repeat in VASP isn't wholly independent. "}, "run_times": ["melt and quench of 2 cells with the learned potential PET-MAD, 64 runs (164 atoms): 3,037 to 5,929 s each on 4 vCPUs (AMD EPYC, Intel Xeon).", "r²SCAN relaxation in our DFT code, 127 runs (164 atoms): 94 to 840 s each on 16 vCPUs (AMD EPYC, Intel Xeon).", "HSE06 single point in our DFT code, 4 runs (164 atoms): 530 to 1,198 s each on 16 vCPUs (AMD EPYC, Intel Xeon)."]}